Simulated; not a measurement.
{"formula": "CoGa", "space_group": "Pm-3m", "property": "shifts of the vibrations at Γ with pressure", "method": {"name": "harmonic modes at Γ, from force constants by displacements in r²SCAN, in cells with 2% less and more volume, with the shape and atoms relaxed, in the same magnetic order", "program": "The DFT code, with our own scripts for the modes and their slopes", "known_error": "In our only test on a metal, Sb, the slope was nearly twice the measured one, while in 14 insulators without moments, half of 62 measured slopes, all under 10 cm⁻¹ per GPa, were met within 0.4."}, "notes": ["A Grüneisen parameter is −d ln ν/d ln V, and a slope is that times the frequency over the bulk modulus, both at zero pressure and 0 K.", "The magnetic order lowers the symmetry, and so splits some lines. Their means are given.", "In our tests, two codes' Grüneisen parameters differed by up to 0.15 for lines above 170 cm⁻¹, and mostly by up to 0.4 for those from 90 to 150, and none under 90 was compared.", "The k-points can move a metal's low modes far: in our tests a denser mesh raised one by half in one metal, and made a large imaginary one real in another.", "The remaining notes are on the crystal's structure and ground state.", "r²SCAN can give a metal moments that are too large, or that the real one lacks, and can choose the wrong order."], "caution": "Some of these results are doubtful; see the notes after them.", "structure": {"cell": {"a": 2.856}, "sites": [["Co", "1a", 0, 0, 0], ["Ga", "1b", 0.5, 0.5, 0.5]], "relaxed_in": "r²SCAN", "starting_structure": "a measured one from the Crystallography Open Database"}, "values": {"highest_mode_slope_cm-1_per_GPa": 2.9, "highest_mode_gruneisen_parameter": 2.16, "least_gruneisen_parameter_of_modes_from_50_cm-1": 2.16, "modes": [{"frequency_cm-1": 242, "symmetry": "T1u", "allowed_in": "infrared", "gruneisen_parameter": 2.16, "slope_cm-1_per_GPa": 2.9, "kinetic_energy_and_motion": "Co 54%, Ga 46%"}], "bulk_modulus_GPa": 183}, "ground_state": {"method": "r²SCAN", "program": "dft", "energy_above_hull_meV_per_atom": 0, "magnetic_order": "antiferromagnetic"}, "notes_on_the_results": {"notes": ["If it's really a metal, free electrons largely hide the infrared lines.", "A separate calculation of its harmonic spectrum, by frozen waves, found no imaginary mode at its own wavevectors.", "The remaining notes are on the crystal's structure and ground state.", "In its magnetic order, a distortion strains the crystal by up to 1.9%, which is averaged out in the structure that is given."]}, "run_times": {"this_property": ["r²SCAN relaxation in a fixed cell, 5 runs (4 atoms, 4,536 k-points, spin-polarised, 1 step): 16 to 21 s each on 16 vCPUs (AMD EPYC), summing to 92 s.", "r²SCAN finite-difference Γ-point phonons with their ground state, 3 runs (4 atoms, 4,096 k-points, spin-polarised): 3.0 to 3.7 min each on 16 vCPUs, summing to 10 min.", "Together these used 3.1 vCPU-hours."]}}